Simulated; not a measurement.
{"formula": "NaFe2Cl8", "space_group": "C2/m", "property": "effective masses", "method": {"name": "r²SCAN+U+rVV10 without spin–orbit coupling or phonons, as the bare bands' conductivity masses, averaged over each edge's carriers at 300 K", "program": "The DFT code and BoltzTraP2 26.3.1"}, "notes": ["A carrier's mass is the harmonic mean over directions.", "The distance to the next band is the least at one k-point, among the states within 0.1 eV of the edge.", "The moments are held in their order, which a real crystal may have lost at 300 K. Another order, even of nearly the same energy, can halve or double a heavy mass.", "Values are capped at 50 mₑ. A heavier mass is only rough, and the interpolation's noise can make it far too light.", "These masses can depend strongly on the U, and with the same U two codes differed by a quarter in one of our tests. Real carriers in such a crystal may hop as small polarons, which are left out.", "The remaining notes are on the crystal's structure and ground state.", "In our tests on five chlorides and bromides, the gap in r²SCAN with a U was up to 1.5 eV too narrow.", "r²SCAN+U+rVV10 can choose the wrong magnetic order, or give one to a crystal that really has none."], "caution": "Some of these results are doubtful; see the notes after them.", "structure": {"cell": {"a": 10.475, "b": 9.914, "c": 6.125, "beta": 100.83}, "sites": [["Na", "2a", 0, 0, 0], ["Fe", "4i", 0.227, 0, 0.659], ["Cl", "4i", 0.2305, 0, 0.3042], ["Cl", "4i", 0.4414, 0, 0.7938], ["Cl", "8j", 0.1283, 0.177, 0.762]], "relaxed_in": "r²SCAN+U+rVV10 (U = 2.5 eV on Fe)", "starting_structure": "a calculated one from the Alexandria database"}, "values": {"electron_mass_mₑ": "over 50", "electron_masses_by_direction_mₑ": {"at 25° from [101]": 25, "at 4° from [10−1]": "over 50", "along b": "over 50"}, "electron_density_of_states_mass_mₑ": 18, "effective_density_of_conduction_states_at_300_K_per_cm3": 1.9e+21, "distance_to_the_next_conduction_band_of_its_spin_eV": 1.68, "hole_mass_mₑ": 4.0, "hole_masses_by_direction_mₑ": {"along b": 1.4, "at 5° from c": 28, "at 5° from the normal to the bc plane": "over 50"}, "hole_density_of_states_mass_mₑ": 6.9, "effective_density_of_valence_states_at_300_K_per_cm3": 4.5e+20, "distance_to_the_next_valence_band_of_its_spin_eV": 0.1}, "ground_state": {"method": "r²SCAN+U+rVV10", "program": "dft", "energy_above_hull_meV_per_atom": 111, "magnetic_order": "antiferromagnetic"}, "notes_on_the_results": {"notes": ["Electrons: 25.3 mₑ at 25° from [101], 350 at 4° from [10−1] and 3100 along b, with a harmonic mean of 70. Their density-of-states mass, with all bands and valleys, is 17.8 mₑ. At the edge's own wavevector, the next band of its spin lies 1.74 eV higher. Among the states within 0.1 eV of the edge, that vertical distance falls to about 1.68 eV.", "Holes: 1.43 mₑ along b, 28.4 at 5° from c and 120 at 5° from the normal to the bc plane, with a harmonic mean of 4.03. Their density-of-states mass, with all bands and valleys, is 6.85 mₑ. At the edge's own wavevector, the next band of its spin lies 0.17 eV lower. Among the states within 0.1 eV of the edge, that vertical distance falls to about 0.10 eV.", "The gap of these bands, 0.81 eV, is well under HSE06's, 1.67, but HSE06 can overstate the gaps of such compounds, so either may be the nearer.", "The magnetic cell is twice as large as the crystal's primitive cell. That folds the bands, so the next band can be the same one, brought from another wavevector.", "The remaining notes are on the crystal's structure and ground state.", "The crystal's relaxation moved far from the starting structure."], "on_the_method": {"known_error": "We have no test on magnets or on bands as narrow as its electrons' and holes', whose masses depend strongly on the functional and the U, and whose real carriers often hop as small polarons."}}, "run_times": {"this_property": ["r²SCAN+U+rVV10 single point with band energies, 6 runs (22 atoms, 72 k-points, spin-polarised): from 19 s (bands at 28 k-points) to 3.2 min (bands at 189 k-points) on 16 vCPUs, summing to 10 min.", "BoltzTraP2, band interpolation and Boltzmann transport (22 atoms, 18 bands, 441 irreducible k-points): 4 s on 4 vCPUs (AMD EPYC).", "Together these used 2.7 vCPU-hours."]}}